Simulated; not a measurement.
{"reaction": "Se(iPr)Cl → SeCl + iPr", "what": "Loss of iPr from chloro(isopropyl)selenium as a radical, in the gas", "ligands": {"iPr": "isopropyl"}, "about": "Each species is calculated as one uncharged molecule in vacuum, in its lowest form found, whatever its form in a real solid, liquid or vapour. Molecules are chosen to fill series, and some have never been made.", "series": ["Loss of iPr from M(iPr)Cl as a radical, in the gas", "Loss of X from SeClX as a radical, in the gas", "Loss of iPr from Se(iPr)Z as a radical, in the gas"], "method": {"program": "The DFT code, in Gaussian basis sets, with all electrons and scalar relativity (X2C).", "structures": "Shapes, conformers and spins were searched with the learned potential OrbMol-v2. The lowest few of each spin were then relaxed in PBE0-D3(BJ), which also gave the harmonic vibrations. That used x2c-TZVPPall on C and H, and the energies' basis on other atoms.", "energies": "Single points on those structures, each with a search for lower electronic states, in x2c-TZVPPall (quadruple zeta from K on) with added diffuse functions, and with no counterpoise correction. Open shells are unrestricted, and so is a singlet where that lowers it. Each species has the spin that is lowest in ωB97M-V, which is the main method. ωB97M(2) is a double hybrid.", "CCSD(T)": "On restricted Hartree–Fock orbitals, in x2c-TZVPPall, plus MP2's change on going to x2c-QZVPPall with added diffuse functions. Hf to Hg instead have cc-pwCVTZ-PP and cc-pwCVQZ-PP, with core potentials. The valence is correlated, with any shells just under it, and the rest is frozen. It isn't extrapolated to a complete basis.", "thermal_terms": "An ideal gas at 1 bar, of rigid rotors with PBE0-D3(BJ)'s unscaled harmonic vibrations. The entropy of modes under about 100 cm⁻¹ is damped by Grimme's formula. Only one conformer counts, so entropies and free energies of floppy molecules are rough. All the methods share these terms, and the spin–orbit shift.", "charges_and_bond_orders": "Intrinsic charges and spin populations come from the DFT code's own form of intrinsic atomic orbitals, and bond orders are Wiberg–Mayer indices in similar orbitals.", "spin_orbit_coupling": "Only degenerate radicals' first-order lowering is counted, from their PBE0 orbitals, or for a free atom from the DFT code's built-in PBE atom."}, "check_against_measurements": "On 36 measured main-group bond enthalpies (nearly all to H, halogens or alkyls, and none of them to Ga or In), ωB97M-V is off by a mean of 10 kJ/mol (3.1%), and passes the marks that were set beforehand. Its changes between like molecules are 18% off, and 40 of the 40 clear ones have the right sign. The other methods' mean errors are PBE0-D3(BJ) 4.7% on 39, r²SCAN-D4 5.4% on 39, ωB97M(2) 3.3%, CCSD(T) 3.3% on 38. Cases that the two ωB97M functionals were probably fitted to don't count for those.", "check_of_the_search": "Of 139 random reactions that were searched again, with 2.5 times the effort and other random starts, 0 of 263 species and 2 of 32 saddles came out over 4 kJ/mol lower. The largest fall in a barrier was 41 kJ/mol (13%). The reaction enthalpies moved by a mean of 0.1 kJ/mol (0.04%). That leaves out 1 whose repeat hadn't ended.", "products_less_reactants": {"enthalpy_at_298_K_kJ_per_mol": {"ωB97M-V": 248.6, "PBE0-D3(BJ)": 243.6, "r²SCAN-D4": 229.1, "ωB97M(2)": 261.2, "CCSD(T)": 258.2}, "agreement": "The 5 values agree on its sign. They span 32 kJ/mol, or 13% of ωB97M-V's.", "its_parts_kJ_per_mol": {"ωB97M-V electronic energy": 271.2, "spin–orbit shift": -10.5, "PBE0-D3(BJ) zero-point energy": -16.3, "heating to 298 K": 4.1}, "PBE0-D3(BJ)_entropy_at_298_K_J_per_mol_K": 177, "ωB97M-V_Gibbs_energy_at_1_bar_kJ_per_mol": {"298 K": 196, "500 K": 160, "700 K": 124}, "D3(BJ)_dispersion's_part_of_PBE0's_value_kJ_per_mol": 13.1}, "the_broken_bond_in_PBE0-D3(BJ)": {"ligand": "iPr", "distances_Å": {"Se–C": 1.961}, "bond_order": 0.95, "relaxed_force_constant_N_per_m": 216, "ligand's_intrinsic_charge_e": 0.0, "ligand's_Bader_charge_e": 0.02, "electronic_energy_to_part_the_unrelaxed_fragments_kJ_per_mol": 294, "their_relaxation_afterwards_kJ_per_mol": {"the rest": -2, "the ligand": -26}}, "ceilings_on_the_rate": {"method": "A rough ceiling, as no path was searched: the equilibrium constant, times the rate at which the two products would rejoin if every collision of hard spheres 5 Å across did so, and at most kT/h. A barrier to rejoining, a change of spin or the need to line up makes the real rate lower, perhaps by powers of ten. It's the forward rate alone, in the high-pressure limit, so a small molecule at a reactor's pressure can be far slower, and a surface far faster. The rates aren't checked against measurements, and an error of 10 kJ/mol changes one 8-fold at 300 °C. The methods share their entropies, whose error can be tenfold too, and isn't in the spread.", "200 °C": {"log10_of_the_rate_per_s": {"ωB97M-V": -8.3, "PBE0-D3(BJ)": -7.8, "r²SCAN-D4": -6.2, "ωB97M(2)": -9.7, "CCSD(T)": -9.4}, "spread_across_methods_in_powers_of_ten": 3.5, "in_ωB97M-V": {"set_by": "the products' parting", "ΔH_kJ_per_mol": 248, "log10_of_the_prefactor_of_exp(−ΔH/RT)_per_s": 19.1}}, "300 °C": {"log10_of_the_rate_per_s": {"ωB97M-V": -3.6, "PBE0-D3(BJ)": -3.1, "r²SCAN-D4": -1.8, "ωB97M(2)": -4.7, "CCSD(T)": -4.4}, "spread_across_methods_in_powers_of_ten": 2.9, "in_ωB97M-V": {"set_by": "the products' parting", "ΔH_kJ_per_mol": 248, "log10_of_the_prefactor_of_exp(−ΔH/RT)_per_s": 19.0}}, "400 °C": {"log10_of_the_rate_per_s": {"ωB97M-V": -0.2, "PBE0-D3(BJ)": 0.2, "r²SCAN-D4": 1.3, "ωB97M(2)": -1.2, "CCSD(T)": -1.0}, "spread_across_methods_in_powers_of_ten": 2.5, "in_ωB97M-V": {"set_by": "the products' parting", "ΔH_kJ_per_mol": 248, "log10_of_the_prefactor_of_exp(−ΔH/RT)_per_s": 19.0}}}, "species": [{"species": "Se(iPr)Cl", "name": "chloro(isopropyl)selenium", "formula": "C3H7ClSe", "spin": "singlet", "starts_relaxed": {"by the learned potential": 24, "by DFT, until clearly higher": 2}, "in_PBE0-D3(BJ)": {"bonds_to_the_centre": [{"ligand": "iPr", "count": 1, "distances_Å": {"Se–C": 1.961}, "bond_order": 0.95, "relaxed_force_constant_N_per_m": 216, "ligand's_intrinsic_charge_e": 0.0}, {"ligand": "Cl", "count": 1, "distances_Å": {"Se–Cl": 2.166}, "bond_order": 0.92, "relaxed_force_constant_N_per_m": 252, "ligand's_intrinsic_charge_e": -0.24}], "angles_degrees": {"C–Se–Cl": [99]}, "centre's_charge_e": {"intrinsic": 0.23, "Bader": 0.35}, "dipole_moment_D": 2.5, "highest_filled_level_eV": -6.44, "orbital_gap_eV": 4.58, "zero_point_energy_kJ_per_mol": 250.0, "entropy_at_298_K_J_per_mol_K": 355, "strongest_harmonic_infrared_bands_[cm⁻¹,km/mol]": [[1251, 26], [1488, 18], [3047, 46], [3119, 25], [3145, 22]], "atoms_Å": "Se 0.000 0.000 0.000; C -0.046 1.888 2.186; C 0.510 1.722 0.787; C 0.176 2.880 -0.128; H 0.254 1.069 2.838; H -1.137 1.925 2.162; H 0.311 2.827 2.618; H 1.596 1.575 0.828; H -0.905 2.964 -0.260; H 0.531 3.816 0.312; H 0.632 2.762 -1.110; Cl -2.145 0.286 -0.080"}}, {"species": "SeCl", "name": "selenium monochloride", "formula": "ClSe", "spin": "doublet", "⟨S²⟩_in_ωB97M-V": 0.753, "starts_relaxed": {"by the learned potential": 8, "by DFT, until clearly higher": 1}, "in_PBE0-D3(BJ)": {"bonds_to_the_centre": [{"ligand": "Cl", "count": 1, "distances_Å": {"Se–Cl": 2.117}, "bond_order": 1.16, "relaxed_force_constant_N_per_m": 298, "ligand's_intrinsic_charge_e": -0.13}], "centre's_charge_e": {"intrinsic": 0.13, "Bader": 0.3}, "centre's_intrinsic_spin_population": 0.89, "dipole_moment_D": 0.67, "highest_filled_level_eV": -6.81, "orbital_gap_eV": 2.36, "zero_point_energy_kJ_per_mol": 2.7, "entropy_at_298_K_J_per_mol_K": 245, "strongest_harmonic_infrared_bands_[cm⁻¹,km/mol]": [[455, 21]], "atoms_Å": "Se 0.000 0.000 0.000; Cl -0.009 -1.930 0.871"}}, {"species": "iPr", "name": "isopropyl radical", "formula": "C3H7", "smiles": "C[CH]C", "spin": "doublet", "⟨S²⟩_in_ωB97M-V": 0.754}], "run_times": ["search over shapes, conformers and spins, with the learned potential OrbMol-v2, 3 runs (2 to 12 atoms): 10 to 31 s each on 4 vCPUs (AMD EPYC, Intel Xeon).", "PBE0-D3(BJ) relaxations and vibrations, in the DFT code, 3 runs (2 to 12 atoms): 15 to 164 s each on 4 vCPUs (AMD EPYC).", "single points in four functionals, with PBE0's charges and bond orders, in the DFT code, 3 runs (2 to 12 atoms): 28 to 190 s each on 4 vCPUs (AMD EPYC).", "CCSD(T) in a triple-zeta basis, and MP2 in a quadruple-zeta one, in the DFT code (12 atoms): 55 s on 16 vCPUs (AMD EPYC).", "CCSD(T) in a triple-zeta basis, and MP2 in a quadruple-zeta one, in the DFT code (2 atoms): 16 s on 4 vCPUs (AMD EPYC).", "CCSD(T) in a triple-zeta basis, and MP2 in a quadruple-zeta one, in the DFT code (10 atoms): 24 s on 8 vCPUs (AMD EPYC).", "PBE0-D3(BJ) single points of the two unrelaxed fragments, in the DFT code (2 atoms): 10 s on 4 vCPUs (AMD EPYC)."]}